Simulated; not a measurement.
{"formula": "YPd3", "space_group": "Pm-3m", "property": "electron–phonon coupling and superconductivity", "method": {"name": "Harmonic phonons and their coupling to the electrons by linear response in r²SCAN, without spin–orbit coupling, and then the isotropic Eliashberg equations, with an assumed μ* of 0.13, the conventional value (arXiv:cond-mat/9604124), which we take at the phonons' root mean square energy", "program": "dft", "known_error": "In our tests on 39 superconductors it gave 0.3 to 5.5 times the measured transition temperature, and typically 1.3 times, on 20 its λ was typically 1.5 times the value inferred from experiment, and a few metals that hardly superconduct, or don't, got transitions of up to 12 K."}, "notes": ["The mesh of phonons stands for a supercell 12 Å wide. The electrons' smearing of 0.4 eV, with which the phonons were calculated, can hide a weak charge-density wave. For the sums over the Fermi surface, the phonons and their coupling were interpolated onto a much denser mesh.", "A transition temperature of zero means that none was found down to 0.1 K."], "caution": "Some of these results are doubtful; see the notes after them.", "values": {"electron_phonon_coupling_lambda": 0.11, "lambda_by_the_element_that_moves": {"Y": 0.03, "Pd": 0.08}, "three_lowest_branches_share_of_lambda_percent": 34, "most_strongly_coupled_share_of_the_zone_that_gives_half_of_lambda_percent": 42, "superconducting_temperature_K": 0.0, "superconducting_temperature_at_other_mu_star_K": {"0.10": 0, "0.16": 0}, "superconducting_temperature_anisotropic_K": 0.0, "sommerfeld_coefficient_with_phonon_enhancement_mJ_per_K2_per_mol_of_formula_units": 2.8, "states_of_both_spins_at_fermi_level_per_eV_per_atom": 0.27, "plasma_energy_eV": 4.7, "root_mean_square_fermi_speed_1e6_m_per_s": 0.74, "coupling_weighted_logarithmic_mean_phonon_energy_meV": 14, "coupling_weighted_root_mean_square_phonon_energy_meV": 16, "lambda_times_mean_square_phonon_energy_meV2": 28, "phonon_energy_below_which_half_of_lambda_lies_meV": 14, "highest_phonon_energy_meV": 24}, "measured": ["Measured: Sommerfeld coefficient 0.87 mJ/(K²·mol of atoms) (polycrystal, low-temperature specific heat)."], "structure": {"cell": {"a": 4.095}, "sites": [["Y", "1a", 0, 0, 0], ["Pd", "3c", 0, 0.5, 0.5]], "relaxed_in": "r²SCAN", "starting_structure": "a measured one from the Crystallography Open Database"}, "ground_state": {"method": "r²SCAN", "program": "dft", "energy_above_hull_meV_per_atom": 0, "magnetic_order": "none"}, "notes_on_the_results": {"notes": ["The density of states is averaged over much less than 0.1 eV, and a mean over that range differs from it.", "With an eighth of the points on the mesh for the Fermi surface, λ comes out within 1%. The full mesh's density of states is within 3% of the converged one. The phonons' own mesh wasn't refined. The phonons were calculated directly at none of the wavevectors that would double the primitive cell, so an instability there could be missed."]}, "run_times": {"this_property": ["r²SCAN single point (4 atoms, 128 k-points): 5 s on 4 vCPUs (AMD EPYC).", "r²SCAN relaxation, 2 runs (4 atoms, 4 steps): 6 s (9×9×9 k-mesh) and 12 s (3,456 k-points) on 4 vCPUs (AMD EPYC).", "r²SCAN DFPT electron–phonon coupling with its ground state, Boltzmann resistivity and Eliashberg equations (4 atoms, 9×9×9 k-mesh, 3×3×3 q-mesh, 24×24×24 fine k- and q-mesh): 3.1 min on 16 vCPUs (Intel Xeon).", "Together these used 51 vCPU-minutes."]}}